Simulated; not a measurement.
{"formula": "LaAg2ZnF8", "space_group": "P-1", "property": "orbital make-up of the electronic states", "method": {"name": "r²SCAN, with Löwdin's projections of the states", "program": "our DFT code", "known_error": "In our tests on 61 crystals, our DFT code and VASP agreed within 0.05 eV on a centre and 1 point on a share nine times in ten, but another choice of orbitals often changes a share by 10 to 60% of itself, and typically moves a centre by 0.1 eV, or by 0.3 for an early metal's d and 0.7 for a metal's p."}, "notes": ["Our DFT code projects the states on free atoms' orbitals, made orthogonal by Löwdin's method, and our own script averages over energy, so counts and shares are approximate.", "A shell's centre is the mean energy of the middle 80% of its filled states, over all its element's atoms, and its marks are the means around their 10% and 90% points. Its count includes its share of the bonds, so a formally empty shell has one too.", "What a shell has below the lowest energy that is counted, as in the 2s bands of N, O and F, is left out, so its count can be short.", "In our tests against measurement (in arXiv:1505.05245 and arXiv:2007.11150), r²SCAN put the d states of Zn and Cd 1.6 to 3.2 eV too high.", "Energies are from the Fermi level, and states are counted down to −12 eV, or −17 for Zn 3d. A shell may have gaps between its marks, so its centre is a mean and needn't be a level. Weight in a distant band can pull a mark far out, and the centre too.", "Densities of states are of both spins, and are converged to about 5%, except beside narrow peaks and in dips. Those at the Fermi level are averaged over about 0.1 eV, so beside a steep edge they take in its tail.", "The rest of the states lies in shells that aren't named, such as most elements' outer s, or in no orbital, as between the atoms. Most metals' empty p shells aren't projected on, so their neighbours' counts and shares take in part of that weight.", "The d shell of La is wide enough to take in part of the neighbours' states, so its weight in the filled states and at the Fermi level can be too high.", "The f shell of La is empty in the free atom, so its count is mixed in from other states, and its weight in the filled states and at the Fermi level depends much on the projection.", "The remaining notes are on the crystal's structure and ground state.", "Without a U, r²SCAN can turn an insulating oxide or halide with moments into a metal.", "r²SCAN can give a metal moments that are too large, or that the real one lacks, and can choose the wrong order."], "caution": "The crystal's structure or ground state is in some doubt; see the notes after the results.", "structure": {"cell": {"a": 4.219, "b": 5.431, "c": 7.451, "alpha": 93.69, "beta": 90.57, "gamma": 89.37}, "sites": [["Ag", "2i", 0.4854, 0.5072, 0.2743], ["La", "1a", 0, 0, 0], ["Zn", "1b", 0, 0, 0.5], ["F", "2i", 0.0951, 0.2223, 0.2848], ["F", "2i", 0.1025, 0.2322, 0.744], ["F", "2i", 0.3698, 0.7811, 0.4908], ["F", "2i", 0.4712, 0.7552, 0.9761]], "relaxed_in": "r²SCAN", "starting_structure": "a calculated one from the Alexandria database"}, "values": {"filled_shells": {"Ag 4d": {"electrons_per_atom": 9.6, "centre_eV": -1.95, "lower_mark_eV": -4.4, "upper_mark_eV": -0.8}, "La 5d": {"electrons_per_atom": 0.9, "centre_eV": -4.72, "lower_mark_eV": -5.7, "upper_mark_eV": -2.8}, "La 4f": {"electrons_per_atom": 0.2, "centre_eV": -3.83, "lower_mark_eV": -5.2, "upper_mark_eV": -2.1}, "Zn 3d": {"electrons_per_atom": 9.9, "centre_eV": -4.5, "lower_mark_eV": -5.8, "upper_mark_eV": -2.6}, "F 2p": {"electrons_per_atom": 5.6, "centre_eV": -3.91, "lower_mark_eV": -5.5, "upper_mark_eV": -1.9}}, "states_at_the_fermi_level_per_eV_per_atom": 0.56, "mean_states_per_eV_per_atom_in_ranges_from_the_fermi_level": {"−1.5 to 0 eV": 0.49, "−0.3 to 0 eV": 0.27, "0 to 0.3 eV": 0.28, "0 to 1.5 eV": 0.057}, "shares_at_the_fermi_level_percent": {"Ag 4d": 67, "F 2p": 30, "Zn 3d": 1, "La 5d": 1, "the rest": 2}, "states_at_the_fermi_level_per_eV_per_atom_of_its_element": {"Ag 4d": 2.24, "La 5d": 0.035, "La 4f": 0.013, "Zn 3d": 0.048, "F 2p": 0.25}}, "ground_state": {"method": "r²SCAN", "program": "our DFT code", "energy_above_hull_meV_per_atom": 111, "magnetic_order": "ferromagnetic", "kind_of_order_is_decided_in_this_method": false}, "notes_on_the_results": {"notes": ["Within 1.5 eV of the Fermi level the density of states, per eV and atom and averaged over about 0.1 eV, is highest (1.31) at the lower end of that range. Within 1.5 eV of the Fermi level it is lowest (0.000) at the upper end of that range.", "The remaining notes are on the crystal's structure and ground state.", "The magnetic order is undecided, since the lowest states are too close to rank with confidence.", "The ground state's Fermi level lies about 0.2 eV above a gap of about 0.4 eV, with 1 electron between them for every 12 atoms, and about 0.2 eV below a gap of about 2.8 eV, with 1 hole between them for every 12 atoms."]}, "run_times": {"this_property": ["Our DFT code, r²SCAN single point with density of states (12 atoms, 315 k-points, 1,728-point k-mesh for the density of states, spin-polarised): 2.7 min on 16 vCPUs (AMD EPYC)."]}}